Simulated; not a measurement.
{"formula": "RuO2", "space_group": "Pa-3", "property": "relaxed structure and ground state", "method": {"name": "vdW-DF2", "program": "VASP 6.6.1", "in_general": "The crystal is relaxed with density functional theory in VASP, a plane-wave PAW code, using vdW-DF2, a nonlocal van der Waals functional, with spin. DFT starts from a learned potential's guess (PET-MAD or PET-OMat) where that lies near the starting structure, and from the starting structure too where the guess goes far. A few collinear magnetic orders are tried wherever a moment survives, and the relaxation keeps the starting symmetry unless such an order lowers it. All this is at 0 K, for perfectly ordered crystals, without zero-point energy, spin–orbit coupling or a Hubbard U. VASP gives the energies, forces and stresses, and our own optimiser moves the atoms and the cell, with the stress corrected for the finite cutoff."}, "structure": {"cell": {"a": 4.985}, "sites": [["Ru", "4a", 0, 0, 0], ["O", "8c", 0.3511, 0.3511, 0.3511]], "relaxed_in": "vdW-DF2", "starting_structure": "a calculated one from the Materials Project", "before_relaxation": {"space_group": "Pa-3", "cell": {"a": 4.842}, "sites": [["Ru", "4a", 0, 0, 0], ["O", "8c", 0.3509, 0.3509, 0.3509]]}}, "values": {"volume_Å3_per_atom": 10.33, "density_g_per_cm3": 7.13, "formation_energy_eV_per_atom": -1.278, "band_gap_eV": 0.0, "magnetic_order": "none"}, "notes_on_the_results": {"notes": ["Relaxed RuO₂: space group Pa-3, 12 atoms in the primitive cell, 10.33 Å³ per atom, 7.13 g/cm³", "Neighbours: Ru has 6 O at 2.04 Å [RuO₆ octahedron, angles 82 to 98°]. O has 3 Ru at 2.04 Å. The shortest Ru–Ru distance is 3.53 Å.", "Formation energy: −1.278 eV per atom, from hcp Ru (space group P6_3/mmc) and O₂ molecules.", "Magnetism: no moments. No lower state came from starting with parallel or opposed spins.", "Band gap (vdW-DF2): none, so it is a metal. The density of states at the Fermi level, averaged over about 0.1 eV, is 0.52 per eV per atom."]}, "run_times": {"this_calculation": ["VASP, vdW-DF2 single point, 6 runs (12 atoms): from 26 s (108 k-points, light settings) to 1.9 min (108 k-points, spin-polarised, light settings) on 16 vCPUs, summing to 5.9 min.", "VASP, vdW-DF2 single point, 3 runs (24 atoms, spin-polarised, light settings): from 2.8 min (4×4×4 k-mesh) to 4.6 min (64 k-points) on 32 vCPUs (Intel Xeon), summing to 11 min.", "The learned potential PET-OMat, finite-difference Hessian to precondition DFT's relaxation (12 atoms): 12 s on 4 vCPUs (Intel Xeon).", "VASP, vdW-DF2 relaxation (12 atoms, 250 k-points, 3 steps): 1.8 min on 16 vCPUs (AMD EPYC).", "VASP, vdW-DF2 single point with band energies (12 atoms, 432 k-points, bands at 60 k-points): 2.8 min on 16 vCPUs (AMD EPYC).", "Together these used 8.5 vCPU-hours."]}}